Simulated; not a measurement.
{"formula": "Ca5(BO3)3F", "space_group": "Cm", "property": "point defect", "of": {"defect": "N on O's site", "site": ["O", "4b", 0.4321, 0.2282, 0.2368]}, "method": {"name": "HSE06 supercell at one k-point, with the atoms held where r²SCAN left them after a search in PBEsol, and corrected for its size", "program": "VASP 6.6.1, with our DFT code for the band gap and the permittivities, and pydefect 0.10.1 for the correction"}, "notes": ["Only the nearest neighbours are listed, so longer bonds may be left out.", "The remaining notes are on the crystal's structure and ground state.", "The gap in r²SCAN is typically 20 to 30% too narrow, by our tests."], "caution": "Some of these results are doubtful; see the notes after them.", "structure": {"cell": {"a": 8.122, "b": 16.041, "c": 3.534, "beta": 100.77}, "sites": [["Ca", "2a", 0, 0, 0], ["Ca", "4b", 0.112, 0.3824, 0.2933], ["Ca", "4b", 0.235, 0.1783, 0.6357], ["B", "2a", 0.3542, 0, 0.6758], ["B", "4b", 0.4194, 0.304, 0.0495], ["O", "2a", 0.1822, 0, 0.5869], ["O", "4b", 0.0569, 0.1453, 0.06], ["O", "4b", 0.2639, 0.3272, 0.8476], ["O", "4b", 0.4321, 0.2282, 0.2368], ["O", "4b", 0.4413, 0.0742, 0.7212], ["F", "2a", 0.7952, 0, 0.3928]], "relaxed_in": "r²SCAN", "starting_structure": "a measured one from the Crystallography Open Database"}, "values": {"host_band_gap_eV": 6.04, "stable_charges": [1, 0, -1], "transition_levels": [{"charges": "+1/0", "above_valence_band_eV": 0.95, "below_conduction_band_eV": 5.09}, {"charges": "0/-1", "above_valence_band_eV": 2.72, "below_conduction_band_eV": 3.32}]}, "ground_state": {"method": "r²SCAN", "program": "our DFT code", "energy_above_hull_meV_per_atom": 4, "magnetic_order": "none"}, "notes_on_the_results": {"notes": ["Charges from +3 to −1 were calculated, in a supercell of 72 atoms whose images lie 9.7 Å apart. There, at one mean-value k-point, away from Γ, VASP relaxed 16 defect structures with PBEsol, and then, with r²SCAN, the best at each charge that the defect held. A relaxation stops, often at its first step in the second functional, once it is predicted to gain under 4 meV more in the first or 8 meV in the second, and that gain is counted. One that runs out of steps may have up to 50 meV left. The size correction (after Kumagai and Oba) uses a static permittivity of 7.2 to 14.9 by axis. Of three sites it is on the one that is lowest at a charge of −1, by 0.08 and 0.24 eV in PBEsol. Its other charges were started only there, and on another site its levels may differ. Of the five sites that O has, only three were calculated.", "VASP then ran HSE06 on four of the defect's structures and on the perfect cell, with the atoms held. Those are the states that were stable in r²SCAN or might become so, and the hybrid hasn't tested any other charge. The valence-band top is the perfect cell's highest level, moved by r²SCAN's step from its k-point to the true top, and the gap of 6.0 eV is HSE06's by our DFT code.", "As the Fermi level rises through the gap, the defect's charge goes from +1 to 0, then −1. (+1/0) lies 0.95 eV above the valence-band top and 5.09 eV below the conduction-band bottom. (0/−1) lies 2.72 eV above the valence-band top and 3.32 eV below the conduction-band bottom.", "Counting from the valence-band top, the study from r²SCAN's energies, in the same gap, has (+1/0) at 0.81 eV; (0/−1) at 2.70 eV.", "At a charge of −1, it has 1 B at 1.41 Å, where O had 1 B at 1.38 Å. At a charge of 0, with one unpaired electron and 76% of the atoms' spin on one N, it has 1 B at 1.42 Å, where O had 1 B at 1.38 Å. At a charge of +1, it has 1 B at 1.39 Å, where O had 1 B at 1.38 Å, and lies 0.5 Å off the site.", "In the study in r²SCAN, the last hole at a charge of +1 is bound hardly more deeply, if at all, than one that traps itself in the perfect crystal, which gains 1.04 eV with its self-interaction avoided. So it may belong or pass to the host, and that charge may not be stable. HSE06 often makes so wide a gap too narrow, by a few tenths of an eV or, in the widest, by over 2 eV, so levels may lie further from one edge or both than is given, and one just inside the true gap may be missed."], "on_the_method": {"known_error": "Only two deep acceptors' levels were checked, which were 0.06 and 0.13 eV deeper than measured."}}, "run_times": {"this_property": ["Our DFT code, r²SCAN single point (18 atoms, 48 k-points): 20 s on 4 vCPUs (Intel Xeon).", "Our DFT code, HSE06 single point with band energies (18 atoms, 24 k-points, bands at 1 k-point): 33 s on 16 vCPUs (AMD EPYC).", "Our DFT code, r²SCAN single point with band energies (18 atoms, 81 k-points, bands at 4 k-points): 35 s on 4 vCPUs (Intel Xeon).", "Our DFT code, r²SCAN DFPT Γ-point phonons, permittivity and Born charges with their ground state (18 atoms, 48 k-points, further k-points of its own for the field's response): 5 s on one H100 GPU.", "pydefect, finite-size charge corrections, 19 runs: 2 to 3 s each on 4 vCPUs, summing to 41 s.", "Its runs, timed or not, include those on the perfect crystal, and the semilocal search for the defect's structures."]}}